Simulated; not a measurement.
{"formula": "GaAlSb2", "space_group": "I-42d", "property": "surface energy and band edges", "of": {"face": "(1 0 1)", "termination": "half a plane of Sb, with Ga at 0.69 Å, Sb at 1.36 Å and Al at 2.06 Å beneath it as cut"}, "method": {"name": "r²SCAN+rVV10 on a slab, with HSE06 for the band edges that are marked so", "program": "dft", "known_error": "In our tests on ten faces, ionisation energies were on average 0.4 eV off in HSE06 and 0.8 in r²SCAN, and up to 1.1 and 1.7 too low (MgO), and seven faces' affinities 0.3 and 0.4 eV off on average, and up to 0.9 and 1.2; the surface energy is untested."}, "notes": ["The band edges are the crystal's own, and leave out the face's states in the gap.", "The cut leaves half of one plane on each side, and a face that ends in a whole plane can have very different values.", "The cut breaks 7.1 Ga–Sb (2.65 Å) and 2.4 Al–Sb (2.66 Å) bonds per nm², for the two new faces together.", "The slab is bare and stoichiometric. A learned potential (PET-OMat) chose its cut and starting positions, from which r²SCAN+rVV10 relaxed it, with its middle held. A reconstruction may have been missed.", "The remaining notes are on the crystal's structure and ground state.", "Without spin–orbit coupling, a narrow gap in r²SCAN+rVV10 of a compound of Sb, Te, Hg or Tl can be too wide as well as too narrow.", "With spin–orbit coupling a gap in r²SCAN+rVV10 is usually too narrow, so it needn't be nearer the real one than the gap without."], "caution": "Some of these results are doubtful; see the notes after them.", "structure": {"cell": {"a": 6.141, "c": 12.228}, "sites": [["Ga", "4a", 0, 0, 0], ["Al", "4b", 0, 0, 0.5], ["Sb", "8d", 0.2476, 0.25, 0.125]], "relaxed_in": "r²SCAN+rVV10", "starting_structure": "a calculated one from the Alexandria database", "slab": {"atoms": 64, "thickness_A": 22.0, "surface_cell": {"a": 6.14, "b": 13.68, "gamma": 90.0}}}, "values": {"surface_energy_J_per_m2": 0.85, "ionisation_energy_eV": 4.72, "electron_affinity_eV": 3.62, "ionisation_energy_hse06_eV": 4.83, "electron_affinity_hse06_eV": 3.42, "gap_at_face_eV": 0.62, "empty_surface_states_below_conduction_bottom_eV": 0.48, "tensile_surface_stress_averaged_over_directions_N_per_m": 1.6, "outer_atoms_move_out_from_slab_middle_A": {"Sb": -0.19}}, "ground_state": {"method": "r²SCAN+rVV10", "program": "dft", "energy_above_hull_meV_per_atom": 3, "magnetic_order": "none"}, "notes_on_the_results": {"notes": ["Relaxing moves Ga atoms by up to 1.7 Å, so the values are of a face that has rearranged, and may no longer end as it was cut.", "The values leave out spin–orbit coupling, which takes the crystal's gap from 1.10 to 0.89 eV, and can move both band edges."]}, "run_times": {"this_property": ["The learned potential PET-OMat, first guess at the structure, which DFT may not use (8 atoms): 8 s on 4 vCPUs (AMD EPYC).", "The learned potential PET-OMat, screening and relaxations of candidate slabs, 3 runs (at most 128 atoms): from 50 s (1 face) to 4.1 min (13 faces) on 16 vCPUs (AMD EPYC), summing to 6.3 min.", "r²SCAN+rVV10 relaxation in a fixed cell, 6 runs (cell with vacuum): from 14 s (24 atoms, 9 k-points, 4 steps) to 80 s (64 atoms, 8 k-points, 5 steps) on 16 vCPUs (AMD EPYC), summing to 5.3 min.", "r²SCAN+rVV10 single point, 6 runs: from 7 s (8 atoms, 128 k-points) to 48 s (24 atoms, 9 k-points, cell with vacuum) on 4 vCPUs (AMD EPYC), summing to 2.3 min.", "r²SCAN+rVV10 single point, 11 runs: from 17 s (16 atoms, 90 k-points) to 2.2 min (64 atoms, 49 k-points, cell with vacuum) on 16 vCPUs (AMD EPYC), summing to 8.5 min.", "r²SCAN+rVV10 single point with band energies, 3 runs (cell with vacuum): from 69 s (40 atoms, 16 k-points, bands at 20 k-points) to 2.2 min (64 atoms, 15 k-points, bands at 14 k-points) on 16 vCPUs (AMD EPYC), summing to 5.5 min.", "r²SCAN+rVV10 single point with band energies, 2 runs (8 atoms, bands at 1 k-point): 7 s (32 k-points) and 8 s (75 k-points) on 4 vCPUs (AMD EPYC).", "HSE06 single point with band energies (8 atoms, 75 k-points, bands at 5 k-points): 25 s on 16 vCPUs (AMD EPYC).", "HSE06 single point, 2 runs (cell with vacuum): 7.8 min (24 atoms, 9 k-points) and 54 min (48 atoms, 6 k-points) on 16 vCPUs (AMD EPYC).", "HSE06 single point (48 atoms, 6 k-points, cell with vacuum): 26 min on 32 vCPUs (AMD EPYC).", "Together these used 37 vCPU-hours.", "These runs were for 4 cuts of its faces together."]}}